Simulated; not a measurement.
{"material": "P6/mmm LaCu₂(10-11) on Fm-3m ScSb(100)", "family": "joints between two conductors", "design": {"substrate": "ScSb", "film": "LaCu2", "fit": 1}, "method": "One abrupt interface between two stoichiometric slabs in vacuum, at 0 K, with the film strained to the substrate. Indices are on the axes of each space group's standard setting. Each crystal was relaxed beforehand in r²SCAN+rVV10 in VASP. The learned potential PET-MAD ranked its faces and endings, and with D3 chose the arrangement, and but for magnetic metals and some other magnets set the film's thinning and inner displacements and each slab's far face, which DFT holds as they are. r²SCAN+rVV10 in our DFT code (PAW, 480 eV, dipole correction) relaxed up to 6 Å on each side of the interface, and the same atoms of each slab alone, for up to three pairs of endings. The values are those of the pair with the highest work of separation less the cost of its two cuts, which is the potential's less what the bare slabs gain in DFT.", "check_against_measurements": {"summary": "The works were compared with published values for 30 pairs. The 6 pairs of solid elements, whose values rest on estimated surface energies, were 0.27 J/m² off (root mean square), but the 24 of a metal on a carbide, nitride or boride, mostly measured as liquid drops and then raised by 28% (the median by which the solid metals' calculated surface energies exceed their liquids' measured surface tensions), were 1.3 J/m² too high on average, and their differences hardly beat predicting none (1.15 against 1.26 J/m²). The work functions of 41 faces, nearly all of elements, were 0.31 eV off, and 0.11 eV too low on average. Works between other compounds, and the distance, are unchecked. About a fifth of the library was added after this comparison: most of its magnets, ordered alloys and semimetals, every crystal of over 24 atoms, and those with Pr, Nd or a noble gas.", "properties": {"work of separation": {"bar": "missed, with an error in a change of 1.18 J/m², against a bar of 0.45 and 1.44 for predicting no change", "least_change_taken_as_resolved": "1.45 J/m²"}, "contact potential": {"bar": "missed, with an error in a change of 0.41 eV, against a bar of 0.30 and 0.82 for predicting no change", "least_change_taken_as_resolved": "0.45 eV"}}}, "warnings": ["Nothing tests how far the two crystals would react in time, or whether this interface could be grown. Other faces, endings or oxygen contents can give very different values."], "substrate": {"formula": "ScSb", "space_group": "Fm-3m", "lattice_lengths_A": [5.872, 5.872, 5.872], "face": "(100)", "cells_in_the_ending": 1, "outer_planes_before_relaxing": "ScSb, ScSb at 2.9 Å", "on_the_relaxed_bare_face": "each element's outermost atom lies at a depth of 0.0 Å for Sb and 0.3 Å for Sc", "bare_work_function_eV": 4.28}, "film": {"formula": "LaCu2", "space_group": "P6/mmm", "lattice_lengths_A": [4.283, 4.283, 3.848], "face": "(10-11)", "cells_in_the_ending": 1, "outer_planes_before_relaxing": "Cu, La at 0.4 Å, Cu at 0.9 Å, Cu at 2.7 Å", "on_the_relaxed_bare_face": "each element's outermost atom lies at a depth of 0.0 Å for Cu and 0.2 Å for La", "note": "The lattice lengths are the unstrained crystal's, and the bare levels the strained film's.", "bare_work_function_eV": 3.12}, "fit": "3 cells of LaCu₂(10-11) on 4 of ScSb(100), with [11-2-3] along [001], in 69.0 Å² and 77 atoms; the film is strained by +4.8% and −4.2% in the plane and −0.3% along its normal", "values": {"work_of_separation_J_per_m2": 1.51, "shortest_distance_across_A": 2.56, "contact_potential_eV": -1.17}, "standard_errors": {}, "definitions": {"work_of_separation_J_per_m2": "The energy to part the interface into two relaxed slabs, with the film still strained.", "shortest_distance_across_A": "The shortest distance between an atom of the substrate and one of the film.", "contact_potential_eV": "The film's work function less the substrate's, on the bare faces that join."}, "search": ["the learned potential PET-MAD, with D3's dispersion, relaxed 32 placings, and has a work of separation of 1.65 J/m² for this one", "ScSb ends, before relaxing and in one cell of its face, in ScSb, ScSb at 2.9 Å", "LaCu₂ ends, before relaxing and in one cell of its face, in Cu, La at 0.4 Å, Cu at 0.9 Å, Cu at 2.7 Å"], "other_endings": [], "bonding": "shortest distance across 2.56 Å (Cu–Sb, the film's atom first); contacts within 1.17 times their covalent radii and 0.7 Å of both atoms' shortest: Cu–Sb 5.8 per nm² at 2.56–2.90 Å, Cu–Sc 10.2 per nm² at 2.77–3.42 Å, La–Sb 2.9 per nm² at 3.16–3.17 Å, La–Sc 4.4 per nm² at 3.58–3.99 Å", "structure": {"cell_A": [[4.152, 4.152, 0.0], [-8.304, 8.304, 0.0], [0.0, 0.0, 35.84]], "symbols": "Sc Sb Sc Sb Sc Sb Sc Sb Sc Sb Sc Sb Sc Sb Sc Sb Sc Sb Sc Sb Sc Sb Sc Sb Sc Sb Sc Sb Sc Sb Sc Sb Cu La Cu Cu La Cu Cu La Cu Cu La Cu Cu La Cu Cu La Cu Cu La Cu Cu La Cu Cu La Cu Cu La Cu Cu La Cu Cu La Cu Cu La Cu Cu La Cu Cu La Cu", "substrate_atoms": 32, "positions_from_the_learned_potential_A": [[-2.08, 6.24, 7.05], [-4.15, 4.16, 6.75], [-4.15, 4.15, 9.79], [-2.08, 6.23, 9.88], [-2.05, 6.23, 12.78], [-4.14, 4.16, 12.75], [-4.06, 4.22, 15.58], [-2.11, 6.39, 15.76], [-6.23, 6.24, 7.05], [-4.15, 8.31, 6.75], [-4.15, 8.31, 9.79], [-6.23, 6.23, 9.88], [-2.1, 10.35, 12.78], [-4.17, 8.28, 12.73], [-4.4, 8.23, 15.55], [-2.22, 10.21, 15.81], [2.07, 2.08, 7.05], [-0.0, 0.01, 6.75], [0.0, 0.0, 9.79], [2.08, 2.08, 9.88], [2.06, 2.1, 12.75], [-8.3, 8.3, 12.71], [-8.24, 8.26, 15.54], [2.04, 2.15, 15.69], [-2.08, 2.08, 7.05], [-0.0, 4.16, 6.75], [0.0, 4.15, 9.79], [-2.08, 2.08, 9.88], [-2.06, 2.07, 12.78], [-0.0, 4.17, 12.84], [-0.01, 4.27, 15.83], [-1.99, 2.07, 15.74], [-3.65, 10.84, 29.01], [-6.51, 9.6, 29.09], [2.92, 4.14, 28.45], [-0.33, 1.93, 27.07], [-3.38, 11.62, 26.28], [-6.28, 10.29, 26.1], [2.64, 3.49, 24.19], [-4.48, 9.06, 23.75], [-7.45, 7.72, 23.31], [-6.66, 9.47, 21.69], [2.81, 3.91, 21.04], [-4.3, 9.58, 20.63], [-3.81, 11.09, 18.57], [-2.48, 8.27, 18.58], [2.54, 4.12, 17.68], [0.5, 3.92, 29.01], [-2.35, 2.68, 29.09], [-1.23, 5.52, 28.45], [-0.33, 7.47, 27.07], [0.77, 4.7, 26.28], [-2.13, 3.37, 26.1], [-1.51, 4.88, 24.19], [-0.33, 2.14, 23.75], [0.86, 4.95, 23.31], [1.59, 6.67, 21.7], [-1.41, 5.31, 21.15], [-0.17, 2.64, 20.81], [0.36, 4.06, 18.85], [-6.7, 9.67, 18.7], [-1.43, 5.42, 18.04], [-3.65, 5.3, 29.01], [-2.35, 8.22, 29.09], [-5.39, 6.9, 28.45], [-4.48, 8.85, 27.07], [-3.38, 6.09, 26.28], [-2.13, 8.91, 26.1], [-5.66, 6.26, 24.19], [-0.33, 7.68, 23.75], [-3.3, 6.33, 23.31], [-2.59, 8.07, 21.64], [-5.54, 6.72, 21.1], [-0.21, 8.15, 20.77], [-3.76, 5.45, 18.82], [-2.56, 2.65, 18.77], [-5.43, 7.06, 18.02]], "relaxed_positions_A": [[-2.08, 6.24, 7.05], [-4.15, 4.16, 6.75], [-4.15, 4.15, 9.79], [-2.08, 6.23, 9.88], [-2.04, 6.24, 12.8], [-4.11, 4.17, 12.76], [-4.0, 4.26, 15.63], [-2.01, 6.41, 15.77], [-6.23, 6.24, 7.05], [-4.15, 8.31, 6.75], [-4.15, 8.31, 9.79], [-6.23, 6.23, 9.88], [-2.07, 10.36, 12.78], [-4.16, 8.29, 12.7], [-4.32, 8.23, 15.52], [-2.17, 10.25, 15.81], [2.07, 2.08, 7.05], [-0.0, 0.01, 6.75], [0.0, 0.0, 9.79], [2.08, 2.08, 9.88], [2.08, 2.11, 12.75], [-8.28, 8.31, 12.7], [-8.22, 8.27, 15.53], [2.09, 2.13, 15.68], [-2.08, 2.08, 7.05], [-0.0, 4.16, 6.75], [0.0, 4.15, 9.79], [-2.08, 2.08, 9.88], [-2.05, 2.08, 12.79], [0.02, 4.17, 12.8], [0.04, 4.23, 15.78], [-1.95, 2.06, 15.75], [-3.67, 10.94, 29.1], [-6.52, 9.7, 29.18], [2.9, 4.24, 28.54], [-0.35, 2.03, 27.16], [-3.4, 11.72, 26.37], [-6.3, 10.39, 26.19], [2.62, 3.59, 24.29], [-4.5, 9.17, 23.84], [-7.46, 7.82, 23.4], [-6.71, 9.48, 21.71], [2.77, 3.92, 21.09], [-4.35, 9.56, 20.68], [-3.85, 11.08, 18.62], [-2.5, 8.26, 18.61], [2.49, 4.07, 17.68], [0.48, 4.02, 29.1], [-2.37, 2.78, 29.18], [-1.25, 5.62, 28.54], [-0.35, 7.57, 27.16], [0.76, 4.8, 26.37], [-2.15, 3.47, 26.19], [-1.53, 4.98, 24.29], [-0.35, 2.25, 23.84], [0.84, 5.05, 23.4], [1.54, 6.67, 21.73], [-1.46, 5.29, 21.19], [-0.24, 2.6, 20.84], [0.3, 4.03, 18.88], [-6.77, 9.64, 18.7], [-1.53, 5.32, 18.04], [-3.67, 5.4, 29.1], [-2.37, 8.32, 29.18], [-5.4, 7.0, 28.54], [-4.5, 8.95, 27.16], [-3.4, 6.19, 26.37], [-2.15, 9.01, 26.19], [-5.68, 6.36, 24.29], [-0.35, 7.78, 23.84], [-3.31, 6.43, 23.4], [-2.63, 8.08, 21.68], [-5.59, 6.73, 21.15], [-0.28, 8.13, 20.81], [-3.82, 5.4, 18.85], [-2.66, 2.6, 18.79], [-5.45, 7.04, 18.05]], "largest_force_eV_per_A": 0.022}, "run_times": ["structure search with the learned potential PET-MAD and D3 (77 atoms): 103 s on 16 vCPUs (Intel Xeon).", "r²SCAN+rVV10 relaxation of a slab in our DFT code, 3 runs (32 to 77 atoms): 45 to 399 s each on 16 vCPUs (Intel Xeon).", "r²SCAN+rVV10 single point of a slab in our DFT code, 3 runs (32 to 77 atoms): 34 to 288 s each on 16 vCPUs (Intel Xeon)."]}